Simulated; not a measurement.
{"formula": "ScTaNi2Pt4", "space_group": "Pmm2", "property": "Bader charges", "method": {"name": "r²SCAN, with Bader's analysis of the density", "program": "our DFT code", "known_error": "In our tests on over 100 crystals, our DFT code's and VASP's mean charges of an element differed by 0.01 e in the median, and by about 0.3 e at most, in perchlorates, where our DFT code's match a calculation with all the electrons."}, "notes": ["A Bader charge is not an oxidation state: in a salt it's usually smaller, and in an alloy it also counts how the atoms share the space.", "Our own script averages the atoms' charges, and gives any maximum of the density on a bond between two like atoms of a non-metal or metalloid to those atoms.", "Electrons between the atoms, as in an electride, count as an atom's unless the density has a maximum there.", "The values leave out spin–orbit coupling."], "caution": "The crystal's structure or ground state is in some doubt; see the notes after the results.", "structure": {"cell": {"a": 4.411, "b": 5.5, "c": 4.852}, "sites": [["Sc", "1a", 0, 0, 0], ["Ta", "1d", 0.5, 0.5, 0.3128], ["Ni", "1b", 0, 0.5, 0.983], ["Ni", "1c", 0.5, 0, 0.3507], ["Pt", "2g", 0, 0.249, 0.4816], ["Pt", "2h", 0.5, 0.2554, 0.8337]], "relaxed_in": "r²SCAN", "starting_structure": "a calculated one from the Open Quantum Materials Database"}, "values": {"mean_charges_e": {"Sc": 1.67, "Ta": 1.73, "Ni": 0.05, "Pt": -0.87}, "mean_basin_volumes_Å3": {"Sc": 9.1, "Ta": 12.1, "Ni": 11.5, "Pt": 18.4}}, "ground_state": {"method": "r²SCAN", "program": "our DFT code", "energy_above_hull_meV_per_atom": 56, "magnetic_order": "antiferromagnetic", "kind_of_order_is_decided_in_this_method": false}, "notes_on_the_results": {"notes": ["The remaining notes are on the crystal's structure and ground state.", "The magnetic order is undecided, since the lowest states are too close to rank with confidence. Only some starts reach its moments, and DFT often gives such a metal moments that the real one lacks, so this one's may not be real."]}, "run_times": {"this_property": ["Our DFT code, r²SCAN single point with Bader charges (16 atoms, 378 k-points, spin-polarised): 2.9 min on 16 vCPUs (AMD EPYC)."]}}